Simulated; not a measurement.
{"formula": "Cu2CdSiSe4", "space_group": "Pmn2_1", "property": "dielectric response", "method": {"name": "r²SCAN perturbation theory, at 0 K", "program": "dft"}, "notes": ["In our tests on crystals that have gaps under 1.5 eV and no Pb or Bi, the electronic permittivity was up to 40% off.", "Our six compounds of Cu had electronic permittivities 15 to 38% too high.", "The indices and the reflectance, at normal incidence, hold well below the gap and above the vibrations, and the polarisability is by Clausius and Mossotti's relation. A single permittivity is a mean over directions, and the single index and the reflectance follow from the mean electronic permittivity. The principal indices are listed lowest first, and the birefringence is their spread.", "Tensors have x along a and y in the plane of a and b, and a Born tensor is that of the atom at its site's listed position, with a row for each direction of the field. An element's sites are numbered in the structure's order.", "The listed frequencies are harmonic, at Γ and transverse, with each degenerate set given once. Stability away from Γ wasn't calculated.", "The static permittivity is for a cell that keeps its shape, so it leaves out any part from a piezoelectric strain.", "The remaining notes are on the crystal's structure and ground state.", "r²SCAN puts Cu's and Ag's filled d levels too high, so such a compound's gap is typically 0.6 to 1.1 eV too narrow, and can close."], "caution": "Some of these results are doubtful; see the notes after them.", "structure": {"cell": {"a": 8.016, "b": 6.809, "c": 6.569}, "sites": [["Cu", "4b", 0.2521, 0.1755, 0], ["Cd", "2a", 0, 0.6514, 0.0052], ["Si", "2a", 0, 0.3218, 0.5073], ["Se", "2a", 0, 0.2924, 0.1576], ["Se", "2a", 0, 0.6474, 0.6003], ["Se", "4b", 0.2277, 0.1572, 0.635]], "relaxed_in": "r²SCAN", "starting_structure": "a calculated one from the Materials Project"}, "values": {"static_permittivity": 10.6, "electronic_permittivity": 8.15, "ionic_permittivity": 2.47, "refractive_index": 2.85, "principal_refractive_indices": [2.817, 2.852, 2.893], "birefringence": 0.077, "reflectance_below_the_gap": 0.231, "electronic_polarisability_Å3_per_formula_unit": 30.1, "static_permittivity_tensor": [[11.0, 0, 0], [0, 9.99, 0], [0, 0, 10.8]], "electronic_permittivity_tensor": [[7.93, 0, 0], [0, 8.13, 0], [0, 0, 8.37]], "born_charges_e": [{"site": "Cu", "mean": 0.87, "tensor": [[0.83, 0.09, -0.07], [-0.01, 0.87, 0.02], [0.08, -0.08, 0.9]]}, {"site": "Cd", "mean": 2.33, "tensor": [[2.53, 0, 0], [0, 2.04, 0.13], [0, -0.22, 2.41]]}, {"site": "Si", "mean": 2.57, "tensor": [[2.55, 0, 0], [0, 2.42, -0.17], [0, 0.14, 2.74]]}, {"site": "Se1", "mean": -1.65, "tensor": [[-0.95, 0, 0], [0, -1.59, 0.24], [0, 0.34, -2.4]]}, {"site": "Se2", "mean": -1.7, "tensor": [[-0.96, 0, 0], [0, -2.11, -0.53], [0, -0.46, -2.02]]}, {"site": "Se3", "mean": -1.64, "tensor": [[-2.42, 0.2, -0.19], [0.12, -1.25, 0.22], [-0.17, 0.15, -1.27]]}], "infrared_active_frequencies_cm-1": [47, 49, 58, 62, 64, 71, 86, 89, 98, 99, 125, 130, 139, 144, 153, 159, 164, 167, 170, 175, 183, 188, 190, 191, 193, 194, 200, 205, 215, 215, 383, 384, 397, 402, 412], "permittivity_that_each_adds": [0.22, 0.0, 0.0, 0.05, 0.01, 0.02, 0.07, 0.0, 0.02, 0.02, 0.01, 0.3, 0.42, 0.0, 0.19, 0.0, 0.08, 0.02, 0.02, 0.06, 0.05, 0.0, 0.02, 0.04, 0.13, 0.08, 0.0, 0.02, 0.0, 0.02, 0.21, 0.22, 0.01, 0.02, 0.14], "other_optical_frequencies_cm-1": [41, 44, 68, 84, 131, 162, 176, 194, 203, 389], "highest_polar_longitudinal_frequency_cm-1": 423}, "ground_state": {"method": "r²SCAN", "program": "dft", "energy_above_hull_meV_per_atom": 0, "magnetic_order": "none"}, "notes_on_the_results": {"notes": ["The k-mesh may be coarse for the vibrations. It wasn't refined further, since a small error in their forces would change the static permittivity by under 4%.", "The least direct gap is only 0.80 eV in r²SCAN, whose gaps are usually too narrow, so the electronic permittivity and the figures that follow from it may be too large. In our tests r²SCAN's ε∞ was 7% above measurement in GaAs, but 29% in Cu₂O, whose band edge has d states.", "Of the 2.47 that the ions add to the mean permittivity, 0.42 comes from the vibration at 139 cm⁻¹ (kinetic energy 35% Cu, 33% Se and 28% Cd), 0.30 from that at 130 cm⁻¹ (49% Se, 35% Cu and 11% Cd) and 0.22 from that at 384 cm⁻¹ (83% Si and 17% Se). The lowest vibration that adds 0.1 or more is at 47 cm⁻¹ (40% Cd, 32% Se and 27% Cu), and adds 0.22. The polar vibrations' mean frequency, weighted by what each adds and taken over inverse squares, is 110 cm⁻¹.", "The lowest optical vibration's kinetic energy is 57% Cd and 36% Se, and the highest one's 84% Si and 16% Se."], "on_the_method": {"known_error": "In our tests against measurements, in r²SCAN, electronic permittivities over 5, in transition metals' compounds, were typically 16% too high (12 crystals), and static ones under 20 in those compounds were 13% off (10, mostly measured at room temperature)."}}, "run_times": {"this_property": ["r²SCAN DFPT Γ-point phonons, permittivity and Born charges with their ground state (16 atoms, 120 k-points, further k-points of its own for the field's response): 5.0 min on 16 vCPUs (AMD EPYC)."]}}